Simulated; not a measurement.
{"formula": "C10H18Cu2N4O10", "space_group": "P-1", "property": "surface energy and band edges", "of": {"face": "(0 1 -1)", "termination": "H (out of H2O2), with O (out of NHO) at 0.57 Å, H at 1.12 Å, half a plane of H at 1.24 Å, H at 1.48 Å, N at 1.72 Å, NH (out of NHO) at 2.00 Å, Cu at 2.11 Å, HO2 (out of H2O2) at 2.50 Å and H at 2.85 Å beneath it as cut"}, "method": {"name": "r²SCAN+rVV10 on a slab, with HSE06 for the band edges that are marked so", "program": "dft", "known_error": "Magnets with a gap are untested, and on ten faces of other crystals ionisation energies were on average 0.8 eV too low in r²SCAN and 0.4 eV off in HSE06, and up to 1.7 and 1.1 too low."}, "notes": ["The slab was started in the crystal's magnetic order, and no other was tried at the face.", "Layers, chains or molecules can stay where the learned potential left them, with forces under the limit, so the outer atoms' moves are unsure.", "The moments are sizes, for each element's outermost atoms, however deep those lie. Each is within a sphere whose radius is about 0.4 of its atom's shortest bond, so a change in that bond at the face changes the value by that alone.", "The cut isn't flat, but goes round some atoms.", "The cut breaks 2.7 Cu–O (2.32 Å) bonds per nm², besides 5.4 H···O (1.88 to 2.16 Å) hydrogen bonds, for the two new faces together.", "The slab's atoms weren't shaken in DFT, so any distortion that orders the orbitals at the face may have been missed. In our tests with a U on six faces whose ions have a choice of orbitals, shaking lowered two surface energies, by 12 and 23%.", "The slab is bare and stoichiometric. A learned potential (PET-OMat) chose its cut and starting positions, from which r²SCAN+rVV10 relaxed it, with its middle held. A reconstruction may have been missed.", "The remaining notes are on the crystal's structure and ground state.", "r²SCAN binds monovalent Cu in oxides too weakly against divalent Cu and the metal, by about 0.1 eV for each Cu atom in our test against measurement. So it makes Cu₂O unstable against CuO and Cu, though the real one is stable.", "Without a U, the gap in r²SCAN+rVV10 of a compound with moments on an open d shell can be several times too narrow.", "r²SCAN+rVV10 can choose the wrong magnetic order, or give one to a crystal that really has none."], "caution": "Some of these results are doubtful; see the notes after them.", "values": {"surface_energy_J_per_m2": 0.23, "ionisation_energy_eV": 5.09, "electron_affinity_eV": 3.33, "ionisation_energy_hse06_eV": 6.21, "electron_affinity_hse06_eV": 2.33, "gap_at_face_eV": 1.75, "tensile_surface_stress_averaged_over_directions_N_per_m": -0.1, "outer_atoms_move_out_from_slab_middle_A": {"H": -0.24}, "moment_within_spheres_of_topmost_atoms_μB": {"Cu": 0.64}, "their_moment_within_spheres_in_the_crystal_μB": {"Cu": 0.66}}, "structure": {"cell": {"a": 7.155, "b": 7.398, "c": 7.615, "alpha": 89.85, "beta": 77.56, "gamma": 81.79}, "sites": [["N", "2i", 0.0285, 0.2723, 0.1826], ["N", "2i", 0.382, 0.6568, 0.8007], ["H", "2i", -0.0376, 0.2915, 0.3154], ["H", "2i", 0.082, 0.3891, 0.1419], ["H", "2i", 0.1406, 0.1674, 0.1645], ["H", "2i", 0.1512, 0.6153, 0.3798], ["H", "2i", 0.1807, 0.0276, 0.4223], ["H", "2i", 0.1982, 0.4809, 0.5256], ["H", "2i", 0.3861, 0.6733, 0.6671], ["H", "2i", 0.385, 0.5199, 0.8235], ["H", "2i", 0.5043, 0.6901, 0.8322], ["Cu", "2i", 0.1545, 0.7974, 0.9605], ["C", "2i", 0.1571, 0.1885, 0.7374], ["C", "2i", 0.3214, 0.0183, 0.4559], ["C", "2i", 0.339, 0.0963, 0.6163], ["C", "2i", 0.4545, 0.8364, 0.1676], ["C", "2i", 0.4804, 0.9223, 0.3379], ["O", "2i", 0.0811, 0.3429, 0.7016], ["O", "2i", 0.0829, 0.0923, 0.8643], ["O", "2i", 0.241, 0.586, 0.4586], ["O", "2i", 0.2918, 0.8916, 0.1273], ["O", "2i", 0.4135, 0.278, 0.9185]], "relaxed_in": "r²SCAN+rVV10", "starting_structure": "a measured one from the Crystallography Open Database", "slab": {"atoms": 176, "thickness_A": 21.2, "surface_cell": {"a": 7.15, "b": 10.63, "gamma": 104.7}}}, "ground_state": {"method": "r²SCAN+rVV10", "program": "dft", "energy_above_hull_meV_per_atom": 117, "magnetic_order": "ferromagnetic", "kind_of_order_is_decided_in_this_method": false}, "notes_on_the_results": {"notes": ["Relaxing moves H atoms by up to 1.1 Å, so the values are of a face that has rearranged, and may no longer end as it was cut.", "Another cut of this face gives 0.25 J/m².", "The remaining notes are on the crystal's structure and ground state.", "The magnetic order is undecided, since the lowest states are too close to rank with confidence.", "The gap depends on the order: in r²SCAN+rVV10 and on the same k-points, another state, with opposed spins and no net moment, has a gap that is 0.09 eV wider."]}, "run_times": {"this_property": ["The learned potential PET-OMat, first guess at the structure, which DFT may not use (44 atoms): 26 s on 4 vCPUs (AMD EPYC).", "The learned potential PET-OMat, screening and relaxations of candidate slabs, 4 runs: from 4.8 min (at most 96 atoms, 1 face) to 24 min (at most 200 atoms, 9 faces) on 16 vCPUs, summing to 44 min.", "r²SCAN+rVV10 relaxation in a fixed cell, 10 runs (spin-polarised, cell with vacuum): from 76 s (88 atoms, 9 k-points, 10 steps) to 3.5 min (176 atoms, 6 k-points, 13 steps) on 16 vCPUs (AMD EPYC), summing to 22 min.", "r²SCAN+rVV10 single point, 18 runs (spin-polarised): from 10 s (44 atoms, 36 k-points) to 83 s (176 atoms, 6 k-points, cell with vacuum) on 16 vCPUs (AMD EPYC), summing to 12 min.", "r²SCAN+rVV10 single point with band energies, 6 runs (spin-polarised): from 14 s (44 atoms, 3×3×3 k-mesh, bands at 1 k-point) to 3.1 min (176 atoms, 6 k-points, bands at 17 k-points, cell with vacuum) on 16 vCPUs (AMD EPYC), summing to 12 min.", "HSE06 single point with band energies (44 atoms, 3×3×3 k-mesh, bands at 3 k-points, spin-polarised): 56 s on 16 vCPUs (AMD EPYC).", "HSE06 single point, 5 runs (4 k-points, spin-polarised, cell with vacuum): from 1.7 min (88 atoms) to 4.3 min (132 atoms) on 16 vCPUs (AMD EPYC), summing to 14 min.", "Together these used 28 vCPU-hours.", "These runs were for 5 cuts of its faces together."]}}